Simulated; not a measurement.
{"material": "amorphous B₀.₇Al₀.₃O₁.₅ on monolayer WS₂", "family": "amorphous insulators on monolayer channels", "design": {"channel": "WS2", "host": "B", "guest": "Al", "share": 0.3, "nitrogen": 0}, "what": "one periodic stack of amorphous B₀.₇Al₀.₃O₁.₅ and monolayer WS₂, with two interfaces", "formula": "Al17W12B39H8O88S24", "method": "A stack is periodic, with one perfect trigonal prismatic sheet of 12 formula units between the two faces of a film of the insulator. The film was melted and quenched alone by the learned potential PET-MAD, with every mass set to 25 u, and four hydrogens on each face, which extra anions balance (two H₂O in an oxide). Restraints kept it within 21 Å, the anions apart, and each hydrogen on an anion near its face. That potential, with D3's dispersion, laid the sheet on the film and set the stack's height. Then r²SCAN+rVV10 relaxed its atoms for up to about eight steps at Γ, and r²SCAN at one other k-point lined up the sheet and the film's middle by the potentials at their atoms. The insulator's edges are medians over 6 cells of the glass alone, which PET-MAD quenched and r²SCAN relaxed. They are from PBE0 with 1/ε∞ of exact exchange, in one snapshot of PET-MAD's zero-point and 300 K vibrations. The sheet is cut from the 2H crystal, as r²SCAN+rVV10 relaxes that. Its edges are the free sheet's in HSE06, each moved as spin–orbit coupling moves r²SCAN's. The code is our DFT code, but for the crystal, the spin–orbit shifts and the glass's ε∞, which are VASP's.", "check_against_measurements": {"summary": "This method failed its check, against 20 barriers for holes by photoemission on MoS₂ and WS₂ of one or more layers. A change of insulator was 1.31 eV off (root mean square), where 0.5 was allowed and predicting no change gives 1.28. The values were 1.0 eV off, and the worst, one each of TiO₂ and ZnO, 2.5 eV. Three changes of channel on silica were 0.95 eV off, against 0.57. Six conduction edges by internal photoemission were from 0.4 eV too low to 1.4 eV too high. These figures are from before hydrogen was tethered to the anions in the melt. The channel's gap, which the barrier for electrons subtracts, is unchecked, as are the density, the permittivity and the bonds.", "properties": {}}, "caveats": ["The barriers rest on the dipoles of the film's faces, which the potential and the assumed amount of hydrogen set, and the standard errors leave that out. The potential feels no long-range field, and nothing keeps a film unpolarised. So a stack's barriers are for the film's middle, between faces whose own can differ by 2 eV. An insulator that is grown on a sheet may meet it quite differently, and its screening of the sheet's gap isn't included.", "A stack has a gap if r²SCAN gives it over 0.3 eV at its one k-point. The others are averaged in, and the mean is unsound if they are the majority.", "By our own rule, a cell is partly crystallised if its cations' strongest Bragg peak is over half a perfect crystal's. Glassy ones have 0.15 to 0.4 of it, and some lie between.", "The hybrid's gaps of these glasses can miss those of real films by about 2 eV either way. Silica's is 9.9 eV against a measured 8.9 (Afanas'ev and Stesmans, 2000).", "The quick quench leaves defects in some films, such as molecules of water, or silicon with under four anions."], "this_stack": {"electron_barrier_ev": 2.419, "hole_barrier_ev": 4.737, "r2scan_gap_at_one_k_point_ev": 2.48}, "mean_of_all_stacks": {"electron_barrier_ev": 2.328, "hole_barrier_ev": 4.826, "percent_with_a_gap": 100.0}, "partly_crystallised": false, "strongest_bragg_peak_of_the_cations": 0.173, "closest_pair_across_without_hydrogen": {"atoms": "S–O", "angstrom": 2.89}, "hydrogens_on_no_anion": 0, "oxygens_with_two_or_more_hydrogens": 1, "quench_ps": 14.4, "structure_from_learned_potential": {"lattice_angstrom": [[10.97, 0.0, 0.0], [-5.485, 9.5, 0.0], [0.0, 0.0, 27.041]], "sites_fractional": [["W", 0.1847, 0.6684, 0.0572], ["S", 0.8518, 0.3347, 0.9993], ["S", 0.8513, 0.3359, 0.1146], ["W", 0.3516, 0.0021, 0.0568], ["S", 0.0189, 0.6691, 0.9992], ["S", 0.0177, 0.6688, 0.1147], ["W", 0.1853, 0.1691, 0.0571], ["S", 0.8518, 0.8362, 0.9991], ["S", 0.8513, 0.8346, 0.1146], ["W", 0.3521, 0.5023, 0.0565], ["S", 0.0183, 0.1691, 0.9996], ["S", 0.019, 0.17, 0.1152], ["W", 0.5189, 0.8354, 0.0566], ["S", 0.1848, 0.5025, 0.9991], ["S", 0.186, 0.5028, 0.1146], ["W", 0.5184, 0.3351, 0.0566], ["S", 0.1853, 0.0024, 0.9992], ["S", 0.1855, 0.0023, 0.1147], ["W", 0.6855, 0.6685, 0.0566], ["S", 0.3514, 0.3351, 0.9989], ["S", 0.3527, 0.3365, 0.1146], ["W", 0.8524, 0.0023, 0.0576], ["S", 0.5192, 0.6694, 0.9987], ["S", 0.5195, 0.6692, 0.1138], ["W", 0.6853, 0.1683, 0.0571], ["S", 0.3506, 0.8344, 0.9996], ["S", 0.3525, 0.836, 0.1142], ["W", 0.8514, 0.502, 0.0567], ["S", 0.5187, 0.1676, 0.9991], ["S", 0.5183, 0.1687, 0.1146], ["W", 0.0182, 0.8358, 0.0569], ["S", 0.6851, 0.5021, 0.9986], ["S", 0.6847, 0.5018, 0.1141], ["W", 0.0187, 0.3359, 0.0572], ["S", 0.687, 0.0023, 0.9999], ["S", 0.6844, 0.0016, 0.115], ["O", 0.5549, 0.9458, 0.4], ["B", 0.746, 0.8423, 0.5351], ["O", 0.54, 0.2128, 0.8726], ["Al", 0.0161, 0.0733, 0.6042], ["O", 0.903, 0.8991, 0.614], ["B", 0.4103, 0.6234, 0.854], ["B", 0.1573, 0.5562, 0.5687], ["O", 0.0529, 0.4409, 0.5894], ["O", 0.1792, 0.6895, 0.5835], ["O", 0.753, 0.9721, 0.5343], ["O", 0.3488, 0.3558, 0.6641], ["B", 0.7842, 0.5882, 0.4012], ["B", 0.2288, 0.227, 0.6824], ["O", 0.3695, 0.9241, 0.306], ["O", 0.1933, 0.4239, 0.4614], ["B", 0.731, 0.5496, 0.6666], ["Al", 0.4305, 0.9744, 0.3724], ["O", 0.8649, 0.2367, 0.2329], ["O", 0.5425, 0.3283, 0.2915], ["B", 0.6373, 0.9897, 0.5302], ["O", 0.498, 0.5643, 0.4846], ["O", 0.4008, 0.5082, 0.7548], ["O", 0.7544, 0.4409, 0.6515], ["O", 0.6946, 0.6684, 0.2026], ["Al", 0.2349, 0.8198, 0.6349], ["O", 0.0314, 0.6731, 0.3663], ["O", 0.828, 0.6055, 0.4481], ["O", 0.1356, 0.5637, 0.4123], ["O", 0.8325, 0.6507, 0.2965], ["Al", 0.938, 0.7498, 0.4819], ["O", 0.5718, 0.2622, 0.4464], ["O", 0.2647, 0.8022, 0.3789], ["O", 0.0231, 0.7073, 0.5259], ["B", 0.6278, 0.1692, 0.7478], ["O", 0.8062, 0.1055, 0.3299], ["O", 0.4147, 0.9194, 0.6386], ["O", 0.1761, 0.1734, 0.4031], ["O", 0.7766, 0.9647, 0.7766], ["B", 0.1213, 0.6084, 0.2432], ["B", 0.4365, 0.1653, 0.4534], ["B", 0.3241, 0.5749, 0.7673], ["B", 0.4048, 0.3569, 0.6152], ["O", 0.5809, 0.1586, 0.7945], ["Al", 0.4051, 0.404, 0.8099], ["O", 0.2531, 0.5997, 0.7314], ["Al", 0.6745, 0.2909, 0.3944], ["O", 0.4366, 0.443, 0.2512], ["O", 0.141, 0.1403, 0.6496], ["B", 0.4509, 0.8574, 0.8798], ["O", 0.6461, 0.2743, 0.7167], ["O", 0.1675, 0.7292, 0.6883], ["Al", 0.1898, 0.0225, 0.4106], ["Al", 0.9927, 0.0124, 0.4903], ["O", 0.8087, 0.2519, 0.4012], ["O", 0.3757, 0.6412, 0.4295], ["Al", 0.5641, 0.5576, 0.5429], ["O", 0.8544, 0.8423, 0.5079], ["B", 0.4015, 0.8543, 0.795], ["O", 0.267, 0.3548, 0.534], ["O", 0.6693, 0.473, 0.5369], ["O", 0.7391, 0.8148, 0.6797], ["O", 0.1623, 0.9661, 0.349], ["O", 0.4518, 0.5284, 0.8572], ["B", 0.1465, 0.6776, 0.3889], ["B", 0.6578, 0.9666, 0.7663], ["O", 0.1474, 0.8749, 0.5938], ["O", 0.9704, 0.1219, 0.4505], ["O", 0.5587, 0.1683, 0.3476], ["O", 0.5176, 0.3384, 0.8037], ["B", 0.4591, 0.9815, 0.2659], ["O", 0.7793, 0.3227, 0.5529], ["O", 0.5333, 0.8687, 0.7847], ["Al", 0.5725, 0.6173, 0.2493], ["Al", 0.8899, 0.3008, 0.5964], ["Al", 0.7985, 0.0947, 0.6668], ["Al", 0.1708, 0.8229, 0.3188], ["O", 0.0008, 0.2163, 0.3698], ["O", 0.0911, 0.0868, 0.5442], ["O", 0.8269, 0.6739, 0.6452], ["O", 0.307, 0.8299, 0.7586], ["O", 0.6516, 0.7332, 0.5605], ["Al", 0.1505, 0.0572, 0.2964], ["O", 0.5347, 0.1226, 0.2608], ["B", 0.533, 0.9509, 0.6166], ["O", 0.7656, 0.4685, 0.374], ["O", 0.9186, 0.1134, 0.7109], ["B", 0.9078, 0.0543, 0.7554], ["O", 0.4744, 0.8953, 0.2327], ["B", 0.7437, 0.6763, 0.3251], ["O", 0.5285, 0.9665, 0.9104], ["O", 0.3752, 0.8751, 0.8422], ["Al", 0.2782, 0.2037, 0.5381], ["B", 0.5443, 0.2426, 0.8226], ["B", 0.1077, 0.762, 0.5644], ["O", 0.9964, 0.066, 0.298], ["O", 0.2318, 0.2677, 0.8153], ["O", 0.4897, 0.4905, 0.6011], ["O", 0.6004, 0.8016, 0.4562], ["O", 0.6255, 0.5262, 0.6967], ["O", 0.1296, 0.9068, 0.2623], ["O", 0.6371, 0.9352, 0.645], ["B", 0.6148, 0.8025, 0.665], ["O", 0.8697, 0.3941, 0.2933], ["O", 0.2466, 0.5593, 0.5338], ["O", 0.4499, 0.7327, 0.8869], ["B", 0.9219, 0.369, 0.2519], ["O", 0.3483, 0.1609, 0.489], ["O", 0.3653, 0.055, 0.4177], ["B", 0.3831, 0.757, 0.2262], ["B", 0.4213, 0.3257, 0.2727], ["O", 0.6401, 0.6928, 0.3057], ["O", 0.5718, 0.0069, 0.5707], ["O", 0.4891, 0.6901, 0.6706], ["O", 0.0399, 0.475, 0.2264], ["B", 0.8262, 0.7979, 0.6456], ["B", 0.9359, 0.1168, 0.3254], ["B", 0.5468, 0.2089, 0.2999], ["O", 0.0221, 0.0808, 0.7831], ["O", 0.2439, 0.6989, 0.2185], ["Al", 0.904, 0.5521, 0.3215], ["O", 0.5865, 0.9961, 0.4852], ["O", 0.3764, 0.2383, 0.5921], ["B", 0.4924, 0.6636, 0.457], ["O", 0.2957, 0.2066, 0.2781], ["O", 0.6653, 0.0709, 0.7323], ["O", 0.087, 0.6562, 0.2838], ["O", 0.7795, 0.2461, 0.6523], ["B", 0.2404, 0.7194, 0.7261], ["O", 0.7598, 0.682, 0.3766], ["O", 0.0244, 0.831, 0.8422], ["O", 0.9069, 0.152, 0.6103], ["B", 0.7227, 0.3206, 0.6745], ["O", 0.0617, 0.918, 0.4549], ["B", 0.1599, 0.1873, 0.7769], ["B", 0.7236, 0.3982, 0.5446], ["O", 0.3218, 0.6149, 0.8147], ["O", 0.4354, 0.663, 0.2257], ["B", 0.2374, 0.5444, 0.4344], ["B", 0.8553, 0.1946, 0.3708], ["B", 0.5805, 0.9142, 0.4448], ["O", 0.229, 0.214, 0.7319], ["B", 0.0577, 0.1759, 0.4118], ["Al", 0.4715, 0.5295, 0.6917], ["B", 0.2376, 0.4411, 0.5098], ["H", 0.9121, 0.2328, 0.2034], ["H", 0.042, 0.8433, 0.2464], ["H", 0.7781, 0.671, 0.2148], ["H", 0.359, 0.5676, 0.219], ["H", 0.5156, 0.2699, 0.8927], ["H", 0.5293, 0.0519, 0.8998], ["H", 0.0124, 0.9051, 0.8281], ["H", 0.1187, 0.855, 0.8333]]}, "structure_after_r2scan": {"lattice_angstrom": [[10.97, 0.0, 0.0], [-5.485, 9.5, 0.0], [0.0, 0.0, 27.041]], "sites_fractional": [["W", 0.2175, 0.6389, 0.0569], ["S", 0.8845, 0.3057, 0.9989], ["S", 0.8844, 0.3057, 0.1147], ["W", 0.3847, 0.9731, 0.057], ["S", 0.0511, 0.6391, 0.9988], ["S", 0.0507, 0.6395, 0.1148], ["W", 0.2181, 0.1393, 0.0569], ["S", 0.8848, 0.8063, 0.9986], ["S", 0.8849, 0.8059, 0.1147], ["W", 0.3846, 0.4728, 0.0562], ["S", 0.0515, 0.1394, 0.9989], ["S", 0.0512, 0.1392, 0.115], ["W", 0.5516, 0.8059, 0.0562], ["S", 0.2174, 0.4727, 0.9986], ["S", 0.2188, 0.4727, 0.1149], ["W", 0.5517, 0.3066, 0.0573], ["S", 0.2185, 0.9731, 0.9987], ["S", 0.2178, 0.9726, 0.115], ["W", 0.7181, 0.6394, 0.0567], ["S", 0.3851, 0.3055, 0.9987], ["S", 0.3846, 0.3067, 0.1149], ["W", 0.8846, 0.9726, 0.0568], ["S", 0.5516, 0.6392, 0.9981], ["S", 0.5508, 0.6389, 0.1138], ["W", 0.7178, 0.1388, 0.0569], ["S", 0.3834, 0.8056, 0.999], ["S", 0.3853, 0.8058, 0.1144], ["W", 0.8843, 0.4726, 0.0568], ["S", 0.5515, 0.1405, 0.9995], ["S", 0.5517, 0.1394, 0.1152], ["W", 0.0515, 0.8063, 0.0566], ["S", 0.7177, 0.4723, 0.9988], ["S", 0.7185, 0.4737, 0.1151], ["W", 0.0515, 0.306, 0.0569], ["S", 0.7187, 0.973, 0.9986], ["S", 0.7175, 0.9717, 0.1149], ["O", 0.5438, 0.9535, 0.3995], ["B", 0.7302, 0.8384, 0.5378], ["O", 0.5362, 0.2319, 0.8694], ["Al", 0.0086, 0.0964, 0.6037], ["O", 0.9015, 0.921, 0.612], ["B", 0.4215, 0.6472, 0.8477], ["B", 0.1577, 0.5681, 0.5686], ["O", 0.0395, 0.4521, 0.5812], ["O", 0.1791, 0.7018, 0.5821], ["O", 0.7244, 0.9619, 0.5385], ["O", 0.3568, 0.3512, 0.6708], ["B", 0.7629, 0.5856, 0.4043], ["B", 0.2216, 0.2341, 0.6848], ["O", 0.3545, 0.9204, 0.3075], ["O", 0.1979, 0.4392, 0.4693], ["B", 0.7419, 0.5781, 0.6676], ["Al", 0.414, 0.9738, 0.3727], ["O", 0.8534, 0.2296, 0.2404], ["O", 0.5241, 0.3252, 0.2912], ["B", 0.6124, 0.9827, 0.5314], ["O", 0.4973, 0.5789, 0.4825], ["O", 0.3996, 0.5238, 0.7485], ["O", 0.7631, 0.4689, 0.6506], ["O", 0.6926, 0.6575, 0.206], ["Al", 0.2247, 0.8304, 0.6343], ["O", 0.015, 0.6672, 0.3702], ["O", 0.8086, 0.6088, 0.4512], ["O", 0.125, 0.5675, 0.4192], ["O", 0.8141, 0.6436, 0.3003], ["Al", 0.9225, 0.754, 0.4838], ["O", 0.5569, 0.2539, 0.4484], ["O", 0.2489, 0.8009, 0.3807], ["O", 0.015, 0.7115, 0.5251], ["B", 0.6268, 0.1928, 0.7452], ["O", 0.7849, 0.0942, 0.332], ["O", 0.4035, 0.9321, 0.6429], ["O", 0.1597, 0.1722, 0.4043], ["O", 0.7639, 0.9871, 0.7756], ["B", 0.1077, 0.6021, 0.2469], ["B", 0.4208, 0.1584, 0.4552], ["B", 0.3253, 0.5921, 0.7616], ["B", 0.4077, 0.3544, 0.6218], ["O", 0.5795, 0.1755, 0.7918], ["Al", 0.4053, 0.4235, 0.8043], ["O", 0.2478, 0.6124, 0.7267], ["Al", 0.6584, 0.2868, 0.3956], ["O", 0.4187, 0.4391, 0.25], ["O", 0.1355, 0.1717, 0.6475], ["B", 0.4609, 0.88, 0.875], ["O", 0.6509, 0.3034, 0.7159], ["O", 0.1498, 0.7342, 0.6861], ["Al", 0.1722, 0.0202, 0.4101], ["Al", 0.9872, 0.0214, 0.4923], ["O", 0.7911, 0.2458, 0.4022], ["O", 0.3684, 0.6559, 0.4322], ["Al", 0.5301, 0.5441, 0.544], ["O", 0.8482, 0.853, 0.5119], ["B", 0.3879, 0.8638, 0.7914], ["O", 0.3186, 0.3873, 0.5343], ["O", 0.6281, 0.4522, 0.5349], ["O", 0.738, 0.8374, 0.6777], ["O", 0.1436, 0.9616, 0.349], ["O", 0.4606, 0.5505, 0.8504], ["B", 0.132, 0.6767, 0.3925], ["B", 0.6458, 0.9854, 0.7618], ["O", 0.141, 0.885, 0.5912], ["O", 0.9562, 0.1246, 0.452], ["O", 0.5412, 0.1684, 0.3484], ["O", 0.5082, 0.348, 0.7983], ["B", 0.4441, 0.977, 0.2672], ["O", 0.7589, 0.3214, 0.5493], ["O", 0.5179, 0.8843, 0.775], ["Al", 0.5597, 0.6112, 0.248], ["Al", 0.8772, 0.3139, 0.5927], ["Al", 0.7883, 0.114, 0.6669], ["Al", 0.156, 0.8193, 0.3196], ["O", 0.9822, 0.2107, 0.3701], ["O", 0.091, 0.1167, 0.544], ["O", 0.8387, 0.7032, 0.6468], ["O", 0.2828, 0.8321, 0.7584], ["O", 0.6391, 0.7217, 0.5609], ["Al", 0.1326, 0.0526, 0.2956], ["O", 0.5182, 0.1184, 0.262], ["B", 0.5174, 0.9595, 0.6181], ["O", 0.7486, 0.4661, 0.3781], ["O", 0.9112, 0.1308, 0.7098], ["B", 0.8969, 0.0787, 0.756], ["O", 0.4605, 0.8907, 0.2347], ["B", 0.7212, 0.6678, 0.3267], ["O", 0.5403, 0.9886, 0.9054], ["O", 0.3769, 0.8936, 0.8393], ["Al", 0.2816, 0.2113, 0.5412], ["B", 0.5394, 0.2581, 0.8195], ["B", 0.1021, 0.7702, 0.5628], ["O", 0.977, 0.0582, 0.2991], ["O", 0.2293, 0.2969, 0.8127], ["O", 0.4907, 0.4923, 0.6099], ["O", 0.6023, 0.8135, 0.4521], ["O", 0.6373, 0.5546, 0.698], ["O", 0.1188, 0.9045, 0.2633], ["O", 0.6283, 0.9513, 0.6442], ["B", 0.6116, 0.8193, 0.6626], ["O", 0.8573, 0.3895, 0.2993], ["O", 0.2657, 0.5696, 0.5432], ["O", 0.4664, 0.7582, 0.8797], ["B", 0.9091, 0.3635, 0.2578], ["O", 0.3354, 0.1523, 0.4922], ["O", 0.3471, 0.0529, 0.4182], ["B", 0.3718, 0.7524, 0.2262], ["B", 0.403, 0.3228, 0.2723], ["O", 0.6184, 0.6834, 0.3059], ["O", 0.5414, 0.0011, 0.5701], ["O", 0.4882, 0.7032, 0.666], ["O", 0.0253, 0.4678, 0.2314], ["B", 0.8289, 0.8221, 0.6451], ["B", 0.915, 0.1078, 0.326], ["B", 0.5295, 0.2067, 0.3002], ["O", 0.0067, 0.1153, 0.7872], ["O", 0.2307, 0.6915, 0.2224], ["Al", 0.8881, 0.5484, 0.3254], ["O", 0.5673, 0.992, 0.4856], ["O", 0.3756, 0.2389, 0.5959], ["B", 0.4922, 0.6776, 0.4554], ["O", 0.277, 0.2042, 0.2791], ["O", 0.6602, 0.0932, 0.7274], ["O", 0.0719, 0.6519, 0.287], ["O", 0.772, 0.2655, 0.6496], ["B", 0.2249, 0.7266, 0.724], ["O", 0.7342, 0.6748, 0.3787], ["O", 0.0586, 0.852, 0.831], ["O", 0.8946, 0.1675, 0.6087], ["B", 0.7249, 0.3465, 0.6733], ["O", 0.0476, 0.9214, 0.4562], ["B", 0.1472, 0.2069, 0.7781], ["B", 0.6917, 0.3855, 0.5403], ["O", 0.3295, 0.6379, 0.8088], ["O", 0.4291, 0.6632, 0.2213], ["B", 0.2327, 0.5556, 0.4399], ["B", 0.8359, 0.1873, 0.3716], ["B", 0.5721, 0.9205, 0.4436], ["O", 0.2063, 0.2038, 0.7329], ["B", 0.0402, 0.1732, 0.4122], ["Al", 0.4784, 0.5431, 0.6852], ["B", 0.2619, 0.4621, 0.5143], ["H", 0.8987, 0.2264, 0.2103], ["H", 0.0684, 0.8578, 0.2339], ["H", 0.7737, 0.6674, 0.2236], ["H", 0.3543, 0.5689, 0.2122], ["H", 0.5137, 0.2908, 0.8893], ["H", 0.5374, 0.0732, 0.8967], ["H", 0.0534, 0.9359, 0.8366], ["H", 0.1568, 0.8806, 0.8342]]}, "definitions": "The barrier for holes is the channel's valence edge less the insulator's, and that for electrons is the insulator's conduction edge less the channel's. By our own rule, the glass's valence edge passes over one filled level for every 20 anions, which in oxides usually puts it 0.2 to 0.7 eV under the highest, and with nitrogen can put it further. Its conduction edge passes over up to as many empty levels that are spread over fewer than ten atoms.", "run_times": ["r²SCAN and HSE06 on the channel in our DFT code, 2 runs (3 to 12 atoms): 22 to 28 s each on 16 vCPUs (AMD EPYC, Intel Xeon).", "melt, quench and vibrations of the glass with PET-MAD, 6 runs (125 atoms): 2,327 to 3,425 s each on 4 vCPUs (AMD EPYC).", "r²SCAN relaxation of the glass in our DFT code, 6 runs (125 atoms): 206 to 721 s each on 16 vCPUs (AMD EPYC, Intel Xeon).", "levels of the glass in our DFT code, once with HSE06 and twice with dielectric-dependent PBE0, 6 runs (125 atoms): 221 to 334 s each on 16 vCPUs (AMD EPYC).", "melt and quench of the film with PET-MAD, 16 runs (152 atoms): 1,236 to 3,386 s each on 4 vCPUs (AMD EPYC, Intel Xeon).", "relaxation of the sheet on the film with PET-MAD and D3, 16 runs (188 atoms): 321 to 999 s each on 4 vCPUs (AMD EPYC, Intel Xeon).", "r²SCAN+rVV10 relaxation of the stack in our DFT code, 16 runs (188 atoms): 51 to 105 s each on 16 vCPUs (AMD EPYC)."]}